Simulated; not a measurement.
{"formula": "Pt4AgBi", "space_group": "F-43m", "property": "plasma frequency and Fermi velocity", "method": {"name": "r²SCAN", "program": "The DFT code and BoltzTraP2 26.3.1", "known_error": "In our tests on 28 metals, its plasma frequencies missed the measured ones by 13% in the median and were mostly too high, most of all in the magnets Fe and FeSn, at 1.7 and 2.6 times the measured."}, "notes": ["BoltzTraP2 interpolated the bands from 165 irreducible k-points. The sums over the Fermi surface are at 300 K, without spin–orbit coupling. The plasma frequency is Drude's, unscreened. All electrons are taken to have one mean free path λ, which isn't calculated. Correlations that make electrons heavier are left out."], "structure": {"cell": {"a": 7.58}, "sites": [["Pt", "16e", 0.6255, 0.6255, 0.6255], ["Ag", "4a", 0, 0, 0], ["Bi", "4c", 0.25, 0.25, 0.25]], "relaxed_in": "r²SCAN", "starting_structure": "a calculated one from the Alexandria database"}, "values": {"plasma_frequency_eV": 4.58, "rms_fermi_velocity_1e5_m_per_s": 4.59, "resistivity_times_mean_free_path_1e-16_ohm_m2": 11.1}, "ground_state": {"method": "r²SCAN", "program": "dft", "energy_above_hull_meV_per_atom": 70, "magnetic_order": "none"}, "notes_on_the_results": {"notes": ["On their own k-mesh, these sums have 0.69 states per eV and atom at the Fermi level."]}, "run_times": {"this_property": ["r²SCAN single point with band energies, 5 runs (6 atoms, 432 k-points): from 13 s (bands at 35 k-points) to 45 s (bands at 320 k-points) on 4 vCPUs (Intel Xeon), summing to 2.7 min.", "BoltzTraP2, band interpolation and Boltzmann transport, 3 runs (6 atoms, 5 bands): from 6 s (72 irreducible k-points) to 7 s (165 irreducible k-points) on 4 vCPUs (AMD EPYC), summing to 20 s.", "Together these used 12 vCPU-minutes."]}}